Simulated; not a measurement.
{"step": "N• + H₂ → N–H + H", "site": "a dangling bond on N, backed by two Ga and one Al", "place": "1.1 Å into the Al₀.₂₅Ga₀.₇₅N from interface 2, the N face, (000-1), of Al₀.₂₅Ga₀.₇₅N under Al₂O₃", "stack": "Al₂O₃ on Al₀.₂₅Ga₀.₇₅N(0001)", "series": ["the step X• + H₂ → X–H + H (X is the site's own atom), at the dangling bonds in a stack of Al₂O₃ on Al₀.₂₅Ga₀.₇₅N(0001)", "X• + H₂ → X–H + H (X is the site's own atom), at the dangling bond that H167 leaves in a stack of Al₂O₃ on Al₀.₂₅Ga₀.₇₅N(0001), and in stacks of the same bonding, by the channel's share of Al"], "model": "The clean cell has 285 atoms and is 11.5 × 11.5 Å in the plane. It repeats 13 Å of Al₀.₂₅Ga₀.₇₅N and 11 Å of amorphous Al₂O₃, with no vacuum. The cell is a periodic stack of 13 Å of Al₀.₂₅Ga₀.₇₅N(0001), at GaN's r²SCAN lattice in the plane, and 11 Å of amorphous Al₂O₃, of about 3.2 g/cm³. The alloy's Al atoms lie at random, while its band edges are those of an ordered crystal. The channel's two faces have 12 N–Al, 10 Ga–O, 4 Al–O, 3 N–H and 1 Ga–H bonds. The film has just enough oxygen to close every shell. The learned potentials NEP89 and PET-MAD melted the film and cooled it over about 110 ps, with restraints that kept the faces' chosen bonds, the layers and a small dipole, and hindered its crystallising. It was chosen from several such quenches for a clean gap and a weak field in the channel, in r²SCAN, as Al₂O₃ on GaN(0001), whose elements were then changed. r²SCAN made and undid 24 defects in it, to let it settle, and relaxed its atoms and its period. A real interface has many local structures, and this is only one model. The disorder of so small a cell leaves a built-in field of about 0.6 V/nm in the film, in HSE06, which shifts its levels with depth. The Al₂O₃ has partly ordered, following the crystal, with its O in five planes, so it is no true glass, though its band edges are taken as the glass's.", "method": "Plane-wave PAW DFT in our DFT code, with waves that fade out about a cutoff of 510 eV and end at 561, the one k-point (¼, ¼, ¼) and 0.01 eV of Gaussian smearing. A model of springs sketched routes for this step, with its possible partners and the sides from which they meet. PET-MAD and another learned potential followed those, and proposed 3 routes. The meta-GGA r²SCAN took a single point at each one's top, and relaxed the ends of each, with all atoms free in a fixed lattice. It ran a climbing-image nudged elastic band of five inner images on 1 of them. The screened hybrid HSE06 then relaxed that route's ends and band again. The values in the double range-separated hybrid HISS and the long-range corrected hybrid LC-ωPBE are single points on HSE06's structures. The values in r²SCAN+rVV10 and the GGA RPBE are single points on r²SCAN's structures. The periodic images of each stage's fitted dipole are removed by this study's own model of layered dielectrics. Every functional's start, top and end were solved with a search for lower electronic states. This is one step at one site of one model, and another mechanism can be lower. The energies have no vibrations, tunnelling or temperature.", "known_errors": "Against 10 measured activation energies of H₂'s reaction with dangling bonds and of the H's loss, with zero-point terms, HSE06 was 0.35 eV off on average (16% of their size). That missed our marks, but beat predicting no change between like cases. The others' mean misses were: HISS 0.36 eV (17%), r²SCAN 0.39 eV (18%). At the Si and Ge of a channel, its barriers counted from H₂ in the gas were on average 0.33 eV too low (21%), and its energies to free an H atom 0.48 eV too high (18%). Some of the measured barriers count from H₂ dissolved in the oxide, which could move that first error by 0.1 eV (6%) either way. Those are all in Si, SiGe, SiC or SiO₂, and no other material's, passivant's or step's energy was checked. In 162 cases drawn at random, a wider search from another seed found a top over 0.1 eV lower in r²SCAN for 11, by up to 1.05 eV (65% of its barrier). In 124 cases, VASP's r²SCAN barrier on the same structures differed by 0.01 eV on average (0.9%). A site alone was relaxed once from the clean stack's structure, with no search for lower forms. ", "notes": ["In HSE06 and r²SCAN the start reacted as it relaxed, so it was relaxed again with N4–H286 held apart, at about a learned potential's distance. It is no minimum, and energies that count from it depend on that distance.", "In HSE06 and r²SCAN the program warned that the band's barrier is doubtful.", "In HSE06 and r²SCAN no point of the path is higher than its start, which stands for the top."], "conventions": "The reaction energy is the end's less the start's. Each is this route's own local minimum, with the reactants or the products side by side, and their lowest form can lie well under it. Atoms keep their numbers in the clean stack, but for added ones and the site's own H, which follow those, and z runs across the layers. Each near atom is given in one periodic image, so a bond may cross the cell's edge. An IAO charge is an atom's charge in our DFT code's intrinsic atomic orbitals.", "bonds_in_HSE06": {"broken": ["H286–H287"], "formed": ["N4–H286"]}, "barrier_eV": {"HSE06": 0.0, "HISS": 0.0, "LC-ωPBE": 0.0, "r²SCAN": 0.0, "r²SCAN+rVV10": 0.0, "RPBE": 0.0}, "reverse_barrier_eV": {"HSE06": 0.61, "HISS": 0.52, "LC-ωPBE": 0.66, "r²SCAN": 0.53, "r²SCAN+rVV10": 0.54, "RPBE": 0.61}, "reaction_energy_eV": {"HSE06": -0.61, "HISS": -0.52, "LC-ωPBE": -0.66, "r²SCAN": -0.53, "r²SCAN+rVV10": -0.54, "RPBE": -0.61}, "eV over the neutral dangling bond alone and H₂ in the gas": {"start": {"HSE06": 0.85, "HISS": 0.78, "LC-ωPBE": 0.85, "r²SCAN": 0.79, "r²SCAN+rVV10": 0.67, "RPBE": 1.27}, "top": {"HSE06": 0.85, "HISS": 0.78, "LC-ωPBE": 0.85, "r²SCAN": 0.79, "r²SCAN+rVV10": 0.67, "RPBE": 1.27}, "end": {"HSE06": 0.24, "HISS": 0.26, "LC-ωPBE": 0.19, "r²SCAN": 0.25, "r²SCAN+rVV10": 0.13, "RPBE": 0.66}}, "eV over the neutral passivated site alone and a free H atom": {"start": {"HSE06": 1.13, "HISS": 1.09, "LC-ωPBE": 1.23, "r²SCAN": 0.88, "r²SCAN+rVV10": 0.81, "RPBE": 1.24}, "top": {"HSE06": 1.13, "HISS": 1.09, "LC-ωPBE": 1.23, "r²SCAN": 0.88, "r²SCAN+rVV10": 0.81, "RPBE": 1.24}, "end": {"HSE06": 0.52, "HISS": 0.57, "LC-ωPBE": 0.57, "r²SCAN": 0.34, "r²SCAN+rVV10": 0.27, "RPBE": 0.63}}, "reaction_energy_between_the_separated_parts_eV": {"HSE06": -0.28, "HISS": -0.31, "LC-ωPBE": -0.37, "r²SCAN": -0.09, "r²SCAN+rVV10": -0.14, "RPBE": 0.03}, "agreement_of_the_functionals": {"spread_of_the_barrier": "0.00 eV, where HSE06's barrier is 0.00 eV", "all_give_the_reaction_energy_one_sign": true}, "paths": {"HSE06": {"distance_along_it_angstrom": [0.0, 0.44, 0.81, 1.09, 1.57, 2.0, 2.42], "uncorrected_energy_eV": [0.0, -0.09, -0.47, -0.55, -0.52, -0.57, -0.61], "lengths_angstrom": {"N4–H286": [2.01, 1.56, 1.08, 1.04, 1.03, 1.02, 1.02], "H286–H287": [0.75, 0.79, 1.15, 1.41, 1.43, 1.59, 1.68]}}, "r²SCAN": {"distance_along_it_angstrom": [0.0, 0.39, 0.75, 1.06, 1.42, 1.77, 2.17], "uncorrected_energy_eV": [0.0, -0.09, -0.35, -0.48, -0.46, -0.49, -0.53], "lengths_angstrom": {"N4–H286": [2.01, 1.6, 1.15, 1.05, 1.04, 1.03, 1.02], "H286–H287": [0.74, 0.78, 1.04, 1.34, 1.41, 1.56, 1.69]}}}, "hydrogen's_vibrations_in_r²SCAN": {"moving_atoms_with_all_others_held": ["H286", "H287"], "harmonic_modes_per_cm": {"start": [224, 370, 515, 596, 706, 4249], "top": [224, 370, 515, 596, 706, 4249], "end": [399, 549, 815, 913, 969, 3291], "H₂ in the gas": [4437]}, "zero_point_energy_to_add_eV": {"barrier": {"H": 0.0, "D": 0.0}, "top_over_H₂_in_the_gas": {"H": 0.14, "D": 0.1}, "reverse_barrier": {"H": -0.017, "D": -0.012}, "reaction_energy": {"H": 0.017, "D": 0.012}}}, "electrons_in_HSE06": {"gap of Al₀.₂₅Ga₀.₇₅N, eV": 3.71, "start": {"iao_charges": {"H286": 0.02, "H287": 0.04, "N4": -0.66}, "hirshfeld_spins": {"N4": 0.7}, "localised orbitals over the valence edge of Al₀.₂₅Ga₀.₇₅N": [{"eV": 2.53, "spin": "down", "filling": 0.0, "largest_shares": {"N4": 0.61}}]}, "top": {"iao_charges": {"H286": 0.02, "H287": 0.04, "N4": -0.66}, "hirshfeld_spins": {"N4": 0.7}, "localised orbitals over the valence edge of Al₀.₂₅Ga₀.₇₅N": [{"eV": 2.53, "spin": "down", "filling": 0.0, "largest_shares": {"N4": 0.61}}]}, "end": {"iao_charges": {"H286": 0.3, "H287": 0.05, "N4": -0.86}, "hirshfeld_spins": {"H287": 0.44, "O242": 0.1, "O245": 0.09, "Al280": 0.07}, "localised orbitals over the valence edge of Al₀.₂₅Ga₀.₇₅N": [{"eV": -0.1, "spin": "up", "filling": 1.0, "largest_shares": {"H287": 0.21, "O242": 0.07, "O245": 0.06, "N8": 0.05}}, {"eV": 3.26, "spin": "down", "filling": 0.0, "largest_shares": {"H287": 0.51, "O242": 0.08, "O245": 0.08}}]}}, "ends_in_HSE06": {"start": [{"atom": "H286", "bonds_angstrom": {"H287": 0.746}}, {"atom": "H287", "bonds_angstrom": {"H286": 0.746}}, {"atom": "N4", "bonds_angstrom": {"Al22": 1.885, "Ga19": 1.931, "Ga18": 1.942}, "bond_angles_degrees": [115.6, 118.8, 119.2]}], "end": [{"atom": "H286", "bonds_angstrom": {"N4": 1.019}}, {"atom": "H287", "bonds_angstrom": {}}, {"atom": "N4", "bonds_angstrom": {"H286": 1.019, "Al22": 1.914, "Ga19": 1.952, "Ga18": 1.962}, "bond_angles_degrees": [102.5, 103.6, 109.8, 112.2, 113.7, 114.0]}]}, "near_atoms_in_HSE06_angstrom": {"start": {"H287": [0.0, 0.0, 0.0], "H286": [-0.58, 0.37, 0.28], "O245": [1.33, -1.19, -0.68], "N4": [-0.41, 0.49, 2.28], "O205": [-0.09, 0.41, -2.45], "O242": [0.25, 2.52, -0.49], "O264": [-2.58, 0.12, -0.39], "Al223": [0.45, -2.61, -0.06], "Al280": [2.7, -0.35, 0.04], "Al195": [-1.99, 0.42, -2.12], "O190": [-1.24, -2.6, -0.6], "Al224": [1.15, -0.94, -2.59], "Ga18": [-0.92, -1.37, 2.54], "Al22": [1.38, 0.99, 2.58], "Al226": [-2.69, -1.69, -0.09], "Al273": [0.15, 2.22, -2.29], "N8": [2.58, -0.31, 1.91], "O270": [3.01, 1.41, -0.21], "Al222": [1.87, 2.79, 0.09], "O282": [-1.68, 2.26, -1.85], "Ga19": [-1.81, 1.78, 2.58], "N9": [1.81, 2.73, 1.96], "N5": [-1.34, 3.5, 1.77], "N37": [1.28, 0.97, 4.47], "N33": [-0.9, -1.32, 4.49], "Al49": [-0.45, 0.45, 5.07], "N34": [-1.76, 1.72, 4.52]}, "top, those over 0.1 Å from the start": {}, "end, those over 0.1 Å from the start": {"H287": [0.88, 0.72, 0.15], "H286": [-0.53, 0.47, 1.02], "N4": [-0.44, 0.47, 2.04], "O264": [-2.45, 0.14, -0.35]}}, "run_times": ["r²SCAN relaxation in our DFT code (285 atoms): 55 s on 16 vCPUs (AMD EPYC).", "r²SCAN single point with a search for lower states in our DFT code, 4 runs (284 to 286 atoms): 111 to 265 s each on 16 vCPUs (AMD EPYC, Intel Xeon).", "sketches of the reaction's routes from a model of springs: 6 s on 2 vCPUs (AMD EPYC).", "searches for saddles and their ends with a learned potential, and not DFT (286 atoms): 24 s on one shared H100.", "r²SCAN single point in our DFT code, 3 runs (286 atoms): 128 to 353 s each on 16 vCPUs (AMD EPYC, Intel Xeon).", "r²SCAN relaxation of a reaction's end in our DFT code, 7 runs (284 to 286 atoms): 178 to 594 s each on 16 vCPUs (AMD EPYC, Intel Xeon).", "search of the reaction's routes with the learned potential PET-MAD (286 atoms): 1,567 s on 16 vCPUs (AMD EPYC).", "r²SCAN elastic band in our DFT code (286 atoms): 1,162 s on 32 vCPUs (AMD EPYC).", "HSE06 relaxation in our DFT code (285 atoms): 322 s on 16 vCPUs (AMD EPYC).", "HSE06 single point with a search for lower states in our DFT code, 4 runs (284 to 286 atoms): 36 to 42 s each on one H200.", "HSE06 relaxation of a reaction's end in our DFT code, 4 runs (284 to 286 atoms): 17 to 38 s each on one H200.", "HSE06 elastic band in our DFT code (286 atoms): 133 s on one H200.", "HISS single point with a search for lower states in our DFT code, 4 runs (284 to 286 atoms): 49 to 59 s each on one H200.", "RPBE single point with a search for lower states in our DFT code, 4 runs (284 to 286 atoms): 128 to 470 s each on 16 vCPUs (AMD EPYC, Intel Xeon).", "r²SCAN+rVV10 single point with a search for lower states in our DFT code, 4 runs (284 to 286 atoms): 188 to 320 s each on 16 vCPUs (AMD EPYC, Intel Xeon).", "LC-ωPBE single point with a search for lower states in our DFT code, 4 runs (284 to 286 atoms): 64 to 79 s each on one H200.", "r²SCAN displacements of hydrogen in our DFT code, 2 runs (286 atoms): 688 to 828 s each on 16 vCPUs (Intel Xeon)."]}